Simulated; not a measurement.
{"formula": "CdSnP2", "space_group": "I-42d", "property": "self-trapping of a carrier as a small polaron", "of": {"carrier": "hole"}, "method": {"name": "r²SCAN+rVV10 supercell at one k-point, searched from several distortions in PBEsol, with the carrier's self-interaction avoided by taking its energy from an orbital of the distorted, neutral cell and its forces from a run with a twentieth of it", "program": "VASP 6.6.1, with our DFT code for the permittivities", "known_error": "In 34 cases in oxides and halides, of which only three were free holes, it agreed with measurement on whether a carrier traps itself."}, "notes": ["The values leave out spin–orbit coupling."], "caution": "Some of these results are doubtful; see the notes after them.", "structure": {"cell": {"a": 5.91, "c": 11.553}, "sites": [["Cd", "4a", 0, 0, 0], ["Sn", "4b", 0, 0, 0.5], ["P", "8d", 0.2571, 0.25, 0.125]], "relaxed_in": "r²SCAN+rVV10", "starting_structure": "a calculated one from the Materials Project"}, "values": {"trapping_energy_eV": 0.0}, "ground_state": {"method": "r²SCAN+rVV10", "program": "our DFT code", "energy_above_hull_meV_per_atom": 0, "magnetic_order": "none"}, "notes_on_the_results": {"notes": ["The supercell has 48 atoms, and its images lie 11.0 Å apart. In that cell, at one mean-value k-point, away from Γ, VASP relaxed one starting distortion with PBEsol, in which it never bound the hole, and then that one with r²SCAN+rVV10. In r²SCAN+rVV10, at that k-point, the undistorted cell's highest filled orbital is 71% on P, 15% on Cd and 13% on Sn, counting only what lies within spheres about the atoms.", "No self-trapped hole was found. From the likeliest starting structure it spread too far to count as localised in both functionals, even when the forces that it exerts on the atoms were artificially increased. So the trapping energy is given as 0. A large polaron, wider than the cell, isn't ruled out.", "A starting distortion around a single atom was calculated for P, and for no other element. The valence-band top is mixed with Cd's 4d levels, which r²SCAN+rVV10 puts too high. That favours a free hole, so a hole that would trap itself may have been missed.", "The remaining notes are on the crystal's structure and ground state.", "At its size, the gap in r²SCAN+rVV10 is typically 20 to 40% too narrow, by our tests, and can be under half the real one."]}, "run_times": {"this_property": ["Our DFT code, r²SCAN single point, 2 runs (8 atoms): 8 s (75 k-points) and 13 s (200 k-points) on 4 vCPUs (AMD EPYC).", "Our DFT code, r²SCAN single point with band energies, 2 runs (8 atoms, 147 k-points): 9 s (bands at 3 k-points) and 20 s (bands at 70 k-points) on 4 vCPUs (AMD EPYC).", "Our DFT code, r²SCAN DFPT Γ-point phonons, permittivity and Born charges with their ground state (8 atoms, 147 k-points, 147-point k-mesh for the density and further k-points of its own for the field's response): 46 s on 16 vCPUs (AMD EPYC)."]}}